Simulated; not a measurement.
{"formula": "Cd4As2I3", "space_group": "Pa-3", "property": "relaxed structure and ground state", "method": {"name": "revPBE", "program": "dft", "in_general": "The crystal is relaxed with density functional theory in a plane-wave PAW code, using revPBE, a GGA functional, with spin. DFT starts from a learned potential's guess (PET-MAD or PET-OMat) where that lies near the starting structure, and from the starting structure too where the guess goes far. A few collinear magnetic orders are tried wherever a moment survives, and the relaxation keeps the starting symmetry unless such an order lowers it. All this is at 0 K, for perfectly ordered crystals, without zero-point energy, spin–orbit coupling, a Hubbard U or long-range dispersion forces.", "caveats": ["Spin–orbit coupling, which is left out, may narrow this gap. In our tests on 207 iodides, pooled over methods from PBE and r²SCAN to hybrids and G₀W₀, it took 0.2 eV off the gap in the median, and up to 0.5."]}, "structure": {"cell": {"a": 13.497}, "sites": [["Cd", "8c", 0.2236, 0.2236, 0.2236], ["Cd", "24d", 0.0003, 0.2437, 0.5398], ["As", "8c", 0.1118, 0.1118, 0.1118], ["As", "8c", 0.4469, 0.4469, 0.4469], ["I", "24d", 0.0634, 0.7335, 0.6825]], "relaxed_in": "revPBE", "starting_structure": "a measured one from the Crystallography Open Database", "before_relaxation": {"space_group": "Pa-3", "cell": {"a": 12.993}, "sites": [["Cd", "8c", 0.2176, 0.2176, 0.2176], ["Cd", "24d", 0.0048, 0.2417, 0.5341], ["As", "8c", 0.1033, 0.1033, 0.1033], ["As", "8c", 0.4467, 0.4467, 0.4467], ["I", "24d", 0.0631, 0.7433, 0.6862]]}}, "values": {"volume_Å3_per_atom": 34.15, "density_g_per_cm3": 5.3, "formation_energy_eV_per_atom": -0.359, "band_gap_eV": 1.14, "least_direct_gap_eV": 1.14, "magnetic_order": "none"}, "measured": ["Measured at an unlisted temperature: a = 12.993 Å (Gallay et al., Acta Crystallographica B, 1975; COD 1001624). The relaxed volume is 12.1% larger. In the measured cell, the relaxed fractional coordinates put every atom within 0.20 Å of its measured place."], "notes_on_the_results": {"notes": ["Relaxed Cd₄As₂I₃: space group Pa-3, 72 atoms in the primitive cell, 34.15 Å³ per atom, 5.30 g/cm³", "Neighbours: Cd1 has 1 As at 2.62 Å and 3 I at 2.98 Å [CdAsI₃, with angles of 92 and 124°]. Cd2 has 2 As at 2.65 and 2.68 Å (147° apart) and 2 I at 3.14 and 3.32 Å [CdAs₂I₂, with angles of 79 to 147°; 2 more I at 3.85 to 3.94 Å]. As1 has 4 Cd (1 at 2.62 and 3 at 2.65 Å). As2 has 1 As at 2.48 Å and 3 Cd at 2.68 Å. I has 3 Cd (1 at 2.98, 1 at 3.14 and 1 at 3.32 Å). The shortest Cd–Cd distance is 3.93 Å.", "Formation energy: −0.359 eV per atom, from hcp Cd (space group P6_3/mmc), grey As (space group R-3m) and solid I₂ (space group Cmce).", "Magnetism: no moments survive from a start with parallel spins.", "Band gap (revPBE): 1.14 eV, direct, at Γ. Spin–orbit coupling, which is left out, may narrow this gap. In our tests on 207 iodides, pooled over methods from PBE and r²SCAN to hybrids and G₀W₀, it took 0.2 eV off the gap in the median, and up to 0.5."]}, "run_times": {"this_calculation": ["The learned potential PET-MAD, first guess at the structure, which DFT may not use (72 atoms): 12 s on 4 vCPUs (Intel Xeon).", "revPBE single point, 2 runs (72 atoms): 23 s (3×3×3 k-mesh) and 26 s (4 k-points, spin-polarised) on 16 vCPUs (AMD EPYC).", "revPBE relaxation (72 atoms, 4 k-points, 7 steps): 60 s on 16 vCPUs (Intel Xeon).", "revPBE single point with band energies, 2 runs (72 atoms, 4 k-points): 20 s (bands at 3 k-points) and 1.9 min (bands at 24 k-points) on 16 vCPUs.", "Together these used 66 vCPU-minutes."]}}